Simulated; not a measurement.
{"material": "amorphous Hf₈₂Al₁₈ oxynitride with 14% N", "nominal_atomic_percent": {"Al": 6.46, "Hf": 29.44, "N": 8.97, "O": 55.12}, "how_its_cells_were_made": "The learned potential PET-MAD-S 1.6 cooled 6 melts of about 101 atoms (starting temperature 4000 to 4500 K) at 87 to 98 K/ps, with its pressure corrected to DFT's, to 45% of their starting temperature, and then to 300 K in a few ps. VASP, in r²SCAN+rVV10 without spin, then relaxed each glass's atoms and volume at 0 K. Springs kept the hot anions from pairing. So fast a quench leaves more disorder than a real glass has, and the composition may really crystallise or unmix.", "cell": "Number 2 of 6. One cell's values scatter about the glass's.", "atoms_in_the_cell": {"Al": 7, "Hf": 30, "N": 9, "O": 57}, "structure": {"method": "A learned potential's quench, last relaxed in r²SCAN+rVV10 by our DFT code.", "cubic_cell_side_angstrom": 10.796, "positions_angstrom": {"Al": [[9.83, 4.61, 10.54], [2.83, 9.55, 2.55], [0.08, 8.69, 4.22], [9.09, 2.22, 1.28], [6.9, 2.16, 7.08], [1.62, 4.34, 1.5], [0.37, 1.06, 6.4]], "Hf": [[4.95, 4.72, 2.43], [0.24, 7.35, 1.41], [8.99, 0.33, 8.42], [5.24, 3.64, 5.41], [8.55, 10.41, 4.8], [6.09, 9.8, 6.7], [0.82, 2.56, 9.58], [4.08, 0.97, 8.31], [8.72, 5.16, 7.05], [5.44, 6.83, 6.03], [2.64, 9.23, 6.77], [2.87, 1.65, 1.1], [2.99, 6.79, 3.91], [1.4, 9.54, 10.03], [4.95, 10.2, 0.14], [6.82, 8.6, 9.31], [4.06, 4.06, 8.4], [8.18, 7.25, 4.18], [10.22, 8.53, 7.15], [7.32, 6.59, 0.77], [6.22, 1.71, 2.7], [7.38, 3.36, 10.04], [8.86, 9.65, 1.12], [1.35, 4.09, 5.53], [0.27, 1.4, 3.12], [3.66, 6.89, 0.25], [8.52, 3.59, 4.31], [5.77, 8.96, 3.03], [1.44, 6.21, 8.68], [3.48, 0.84, 4.84]], "N": [[9.27, 8.52, 5.35], [6.37, 8.71, 5.0], [9.8, 2.76, 10.54], [7.38, 3.6, 6.08], [1.7, 7.46, 10.65], [5.09, 2.46, 7.24], [4.64, 5.58, 4.3], [5.5, 10.77, 2.0], [4.28, 10.59, 6.48]], "O": [[10.48, 10.43, 3.96], [4.45, 2.8, 2.02], [1.53, 5.55, 4.27], [9.84, 10.74, 6.48], [10.15, 6.6, 7.67], [4.93, 5.12, 6.93], [10.57, 9.86, 8.83], [4.68, 8.31, 10.17], [8.14, 9.22, 7.84], [7.17, 6.75, 9.6], [9.67, 0.64, 1.71], [7.93, 9.47, 3.0], [1.58, 8.32, 3.04], [10.7, 1.74, 7.95], [7.33, 2.28, 1.03], [1.48, 8.15, 8.1], [3.07, 2.97, 5.21], [7.68, 1.93, 8.64], [8.63, 5.4, 3.75], [5.72, 10.45, 8.89], [1.58, 2.85, 2.43], [3.33, 5.73, 9.39], [0.08, 9.34, 0.85], [4.02, 7.95, 2.25], [10.0, 7.59, 3.13], [5.54, 3.83, 9.67], [2.95, 5.49, 1.95], [8.23, 4.83, 0.59], [2.69, 2.5, 8.43], [3.9, 9.8, 3.94], [4.26, 1.23, 10.4], [7.93, 1.42, 3.86], [7.41, 0.55, 6.45], [1.0, 8.6, 5.72], [1.37, 0.92, 10.64], [5.39, 5.78, 0.83], [10.05, 4.31, 5.83], [9.74, 2.96, 2.75], [2.22, 0.52, 2.91], [0.41, 4.69, 9.4], [6.77, 8.81, 0.62], [2.76, 10.22, 8.64], [0.16, 5.29, 1.12], [9.15, 7.55, 0.67], [3.0, 10.02, 0.82], [6.73, 7.1, 2.7], [7.45, 6.4, 6.02], [6.48, 3.75, 3.45], [2.04, 4.96, 7.17], [3.52, 7.63, 5.72], [8.28, 10.35, 10.15], [0.35, 2.17, 5.02], [2.28, 3.39, 0.14], [8.59, 4.54, 8.9], [1.87, 0.26, 6.07], [5.61, 8.06, 7.63], [5.25, 1.7, 4.52]]}}, "density": {"method": "The volume that VASP's r²SCAN+rVV10 gave after the learned potential's quench.", "known_error": "It was 4% from the measured density (root mean square) in 45 oxide glasses and dense films.", "g_per_cm3": 8.69}, "thermal_conductivity": {"method": "Calculated by the harmonic theory of Allen and Feldman, in r²SCAN+rVV10 without spin, by our plane-wave PAW DFT code. That relaxed the cell's atoms again at its volume, to 0.003 eV/Å, and found its force constants by perturbation theory, at 500 eV and Γ. They were interpolated to 4×4×4 wavevectors, with the long-ranged forces of the Born charges. A mode's diffusivity sums its couplings to the others by the heat flux, and we gave that sum's delta function a Gaussian's standard deviation of 1.1 meV, which is four spacings of the lower half of the modes. The modes have Bose–Einstein statistics, and the structure is frozen at every temperature. Anharmonicity, the long free paths of sound waves, any electrons' heat and a film's interfaces are left out.", "known_error": "It usually reads low, and it failed its check on films. For about 55 bulk oxide glasses at room temperature, it gave a median 0.8 of the measured value, and 0.65 to 1.1 for eight in ten. About a quarter of those were measured as diffusivities, which we multiplied by our own heat capacities. For 19 oxide and nitride films the median was 0.8 too, but that range was 0.5 to 1.6, and it predicted the changes between one laboratory's films no better than assuming none. In–Zn and In–Ga–Zn oxides read 0.45 to 0.75, and no oxide of Hf or Zr could be checked. Other temperatures are nearly unchecked, and the cold values can be much lower still, as Si₃N₄'s was at 100 K.", "at_300_k_w_per_m_k": 0.817, "along_x_y_and_z_at_300_k_w_per_m_k": [0.831, 0.814, 0.805], "by_temperature_w_per_m_k": {"100 K": 0.386, "150 K": 0.539, "200 K": 0.66, "250 K": 0.75, "300 K": 0.817, "400 K": 0.903, "500 K": 0.951, "600 K": 0.981}}, "dielectric_response": {"method": "Perturbation theory in r²SCAN+rVV10 by our DFT code, on a shifted 2×2×2 mesh, with the ions' part from the harmonic modes at Γ. One soft mode can dominate that part in a cell.", "known_error": "These weren't themselves checked against measurements. In 356 oxide cells both constants were a median 2% above those of a method in VASP, whose static constant erred by about 25% against measured oxides. That one was 1.6 to 1.8 times too high for five of nine films with much La or Zr, and only 0.4 to 0.6 of the four highest measured constants, those of Nb₂O₅, SrTa₂O₆, LaLuO₃ and a bismuth borate.", "electronic_dielectric_constant": 4.55, "static_dielectric_constant": 20.3, "mean_born_charges_e": {"Al": 2.9, "Hf": 4.99, "N": -3.11, "O": -2.49}}, "run_times": ["r²SCAN+rVV10 relaxation, perturbation theory with a field and Allen–Feldman sums in our DFT code (103 atoms): 848 s on 16 vCPUs (AMD EPYC)."]}